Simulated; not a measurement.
{"formula": "HfO2", "crystal": "monoclinic HfO2", "space_group": "P2_1/c", "property": "how much a point defect lowers the lattice thermal conductivity", "of": {"defect": "As on Hf's site", "site": "4e (0.2237, 0.0417, 0.2922)", "charge": 1, "unpaired_electrons": 0, "guest's_distance_from_that_site_in_r²SCAN_Å": 0.26, "masses_amu": {"As": 74.9, "Hf": 178.5}, "1e20_per_cm3_as_percent_of_the_atoms": 0.11}, "series": ["Defects on Hf's site in monoclinic HfO2, at a charge of +1, as scatterers of heat", "As on Hf's site in monoclinic HfO2, at each charge, as a scatterer of heat", "As on Hf's site in different crystals, at a charge of +1, as a scatterer of heat"], "method": {"programs": "VASP 6.6.1 for the forces, phono3py 4.13 for three-phonon scattering and the Boltzmann equation, FourPhonon 1.3 for four-phonon scattering, and our own scripts for the sum over the three lowest branches, isotope scattering (by Tamura's formula), relaxations, force constants and T-matrix", "steps": ["The defect's spin and starting structure were taken from a separate search of ours in VASP, among several structures. By that search's energies in r²SCAN, set against HSE06's band edges, this is its stable charge for Fermi levels from 0 to 2.18 eV above the valence-band top, in a gap of 5.68 eV.", "It was relaxed in r²SCAN in supercells of 72 and 144 sites, and from r²SCAN's structure in HSE06 and in PBEsol in 72, each at that method's own lattice constants, in a uniform background charge. Its distances and stretching constants are given for the large supercell in r²SCAN, and for the small one in the other two.", "In each of those, force constants were calculated for the guest and its first neighbours, and for any far-moved or spin-bearing atoms and their neighbours, by moves of ±0.02 Å, with symmetry used for equivalent atoms. In r²SCAN's small supercell that was done for the nearest 17 atoms, out to about the second neighbours, and every method takes the outer ones' part from there. HSE06 and PBEsol take the change from the small supercell to the large one from r²SCAN. Further out, to about 9 Å, the change in the force constants comes from the defect's strain and the pure crystal's third-order constants.", "Each phonon's rate of scattering is the T-matrix's, which holds to all orders for one defect in an endless crystal (after Mingo and others, 2010). It's averaged over the defect's orientations, multiplied by the concentration, and added to the phonon's other rates. A rate that is given for a frequency is a weighted mean over the phonons within about 12% of it, each scaled to it as the fourth power (or within about 20% and as the square, for the pure crystal's). So near a sharp resonance it can be far from the rate at that very frequency. Mass and bonds interfere, so their separate parts don't add up to the whole. A resonance here is a frequency at which one scattering channel's phase shift rises through an odd multiple of π/2, where that channel scatters as strongly as it can. It may be sharp or very broad, and is counted only if the shift goes on by at least 0.1π before it falls back. The shifts are found with the crystal's spectrum smoothed over about 0.2% of its highest frequency, so a resonance that needs a sharper feature of that spectrum, such as a flat band's edge, isn't counted. In 200 tests on coarser grids of frequencies and wavevectors, 96% gave the same result within 3%. In the others the lowest resonance moved by up to 60%, or was found on only one grid.", "The pure crystal was relaxed in each method, at 0 K and with no thermal expansion. HSE06's was relaxed in r²SCAN with the hybrid's change in the forces and stress added, as found in a supercell of 72 atoms.", "Its harmonic force constants come from moving each atom by ±0.02 Å, in r²SCAN in a supercell of 144 atoms. HSE06's and PBEsol's are those, plus the method's own difference from r²SCAN in 72 atoms. Each supercell has one k-point, away from Γ, and a cutoff of 420 eV. The dipoles' long-range part has VASP's Born charges in PBEsol, and the electronic permittivity in r²SCAN from our DFT code. It's multiplied by 1.03 in HSE06 and 0.92 in PBEsol, as fitted to their distant force constants.", "Its third- and fourth-order constants were fitted to the forces in small, randomly shaken supercells, in r²SCAN and in PBEsol. HSE06 has no fit of its own. It takes r²SCAN's, with the third order multiplied by 1.02, the ratio of the two methods' cubic forces in one shaken supercell.", "The conductivity is the lattice's alone, with three-phonon, four-phonon and natural isotope scattering, and is a mean over directions unless one is named. Relaxation times were summed over a mesh of 2,197 wavevectors, except in the three lowest branches, which our own script summed over 6,000 distinct ones that crowd towards Γ. There the three- and four-phonon rates are interpolated, with the three-phonon ones near Γ calculated on meshes two and four times as fine. For longer waves than were calculated, both are taken to fall as the square of the frequency. What the full solution of the Boltzmann equation adds to the relaxation times' result was taken from a mesh of 125 wavevectors, and the tunnelling between branches was added."], "known_error": "This method missed our pass mark against measurements at 300 K. For 11 impurities that give few free carriers, r²SCAN's added thermal resistivity is typically off by a factor of 1.6, either way, where the mark was 1.5. The worst three are off by 2.5 to 3, and the conductivity itself typically by 22%. Of 21 pairs of their samples that differ clearly, 15 are in the right order. A twelfth impurity gave no result. No oxide is in that check. It's much worse for dopants that give free carriers. For five in Si, 3C-SiC and GaN, the measured added resistivity is typically four times r²SCAN's, and can be far more, probably because the carriers' own scattering is left out. So these values aren't those of a crystal with that many free carriers. The change in the force constants is cut off beyond the nearest atoms, in every method alike. Against r²SCAN's own forces for a frozen sound wave, on ten dopants, that put the bonds' part of the scattering off by about 10% in the middle of the acoustic band, and by a typical factor of 1.5 (2.7 at worst) at the lowest frequencies tested, either way. Against published calculations of 12 defects, r²SCAN's added resistivity is within 40% for nine. For three shallow dopants it's about two to four times smaller than theirs, which we haven't explained."}, "results": {"r²SCAN": {"mean_conductivity_at_300_K_without_free_carriers_W_per_m_K": {"pure": 13.1, "1e17 per cm³": 13.1, "1e18 per cm³": 13.1, "1e19 per cm³": 12.8, "1e20 per cm³": 11.1, "1e21 per cm³": 6.55}, "defects_per_cm3_that_lower_it_by": {"a tenth": 6e+19, "half": "over 1e21"}, "with_1e20_defects_per_cm3": {"fall_at_300_K_percent": 15, "added_thermal_resistivity_at_300_K_m_K_per_kW": 13, "conductivity_at_300_K_with_part_of_the_scattering_W_per_m_K": {"the change of mass alone": 12.5, "the change of the bonds alone": 11.1}, "other_conductivities_W_per_m_K": {"along a, at 300 K": {"pure": 13.1, "with_defects": 11.2}, "along b, at 300 K": {"pure": 14.9, "with_defects": 12.5}, "across a and b, at 300 K": {"pure": 11.2, "with_defects": 9.66}, "at 200 K": {"pure": 21.7, "with_defects": 16.6}, "at 400 K": {"pure": 9.51, "with_defects": 8.49}, "at 600 K": {"pure": 6.32, "with_defects": 5.9}, "with boundaries that limit free paths to 20 nm, at 300 K": {"pure": 5.41, "with_defects": 4.71}, "with boundaries that limit free paths to 100 nm, at 300 K": {"pure": 8.42, "with_defects": 7.06}, "with boundaries that limit free paths to 1000 nm, at 300 K": {"pure": 11.4, "with_defects": 9.5}}, "below_which_half_of_the_heat_is_carried_by_relaxation_times_at_300_K": {"frequency_THz": {"pure": 2.3}, "free_path_nm": {"pure": 41}}, "mean_scattering_rates_of_phonons_at_300_K_per_ns": {"1.5 THz": {"by_the_defects": 2.3, "by_their_mass_alone": 0.37, "by_their_bonds_alone": 2.0, "in_the_pure_crystal": 40}, "2 THz": {"by_the_defects": 9.0, "by_their_mass_alone": 1.2, "by_their_bonds_alone": 9.6, "in_the_pure_crystal": 61}, "3 THz": {"by_the_defects": 59, "by_their_mass_alone": 8.0, "by_their_bonds_alone": 63, "in_the_pure_crystal": 120}, "4 THz": {"by_the_defects": 72, "by_their_mass_alone": 30, "by_their_bonds_alone": 65, "in_the_pure_crystal": 180}, "6 THz": {"by_the_defects": 85, "by_their_mass_alone": 44, "by_their_bonds_alone": 78, "in_the_pure_crystal": 330}, "8 THz": {"by_the_defects": 150, "by_their_mass_alone": 46, "by_their_bonds_alone": 120, "in_the_pure_crystal": 670}}}, "the_guest's_neighbours": [{"to": "1 O", "distance_Å": 1.81, "stretching_constant_eV_per_Å2": 10.0}, {"to": "1 O", "distance_Å": 1.84, "stretching_constant_eV_per_Å2": 7.0}, {"to": "1 O", "stretching_constant_eV_per_Å2": 6.0}, {"to": "1 O", "distance_Å": 1.89}, {"to": "1 O", "distance_Å": 1.92, "stretching_constant_eV_per_Å2": 2.5}, {"to": "1 O", "distance_Å": 2.02, "stretching_constant_eV_per_Å2": -2.5}, {"to": "1 O", "distance_Å": 2.89, "stretching_constant_eV_per_Å2": -1.6}], "Hf's_neighbours_in_the_pure_crystal": [{"to": "1 O", "distance_Å": 2.03, "stretching_constant_eV_per_Å2": 7.6}, {"to": "1 O", "stretching_constant_eV_per_Å2": 6.7}, {"to": "2 O", "distance_Å": 2.13, "stretching_constant_eV_per_Å2": 4.0}, {"to": "1 O", "distance_Å": 2.15}, {"to": "1 O", "distance_Å": 2.22, "stretching_constant_eV_per_Å2": 0.2}, {"to": "1 O", "distance_Å": 2.24, "stretching_constant_eV_per_Å2": 1.1}], "principal_stiffnesses_against_moving_that_atom_alone_eV_per_Å2": {"As": [23.6, 28.9, 32.5], "Hf in the pure crystal": [23.6, 24.7, 25.1]}}, "HSE06": {"mean_conductivity_at_300_K_without_free_carriers_W_per_m_K": {"pure": 13.0, "1e17 per cm³": 13.0, "1e18 per cm³": 13.0, "1e19 per cm³": 12.8, "1e20 per cm³": 11.0, "1e21 per cm³": 6.49}, "defects_per_cm3_that_lower_it_by": {"a tenth": 5.8e+19, "half": 9.8e+20}, "with_1e20_defects_per_cm3": {"fall_at_300_K_percent": 15, "added_thermal_resistivity_at_300_K_m_K_per_kW": 14, "conductivity_at_300_K_with_part_of_the_scattering_W_per_m_K": {"the change of mass alone": 12.5, "the change of the bonds alone": 11.0}, "other_conductivities_W_per_m_K": {"along a, at 300 K": {"pure": 13.2, "with_defects": 11.2}, "along b, at 300 K": {"pure": 14.6, "with_defects": 12.2}, "across a and b, at 300 K": {"pure": 11.4, "with_defects": 9.74}, "at 200 K": {"pure": 21.7, "with_defects": 16.5}, "at 400 K": {"pure": 9.49, "with_defects": 8.44}, "at 600 K": {"pure": 6.31, "with_defects": 5.88}, "with boundaries that limit free paths to 20 nm, at 300 K": {"pure": 5.4, "with_defects": 4.68}, "with boundaries that limit free paths to 100 nm, at 300 K": {"pure": 8.4, "with_defects": 7.0}, "with boundaries that limit free paths to 1000 nm, at 300 K": {"pure": 11.3, "with_defects": 9.43}}, "below_which_half_of_the_heat_is_carried_by_relaxation_times_at_300_K": {"frequency_THz": {"pure": 2.3}, "free_path_nm": {"pure": 41}}, "mean_scattering_rates_of_phonons_at_300_K_per_ns": {"1.5 THz": {"by_the_defects": 2.3, "by_their_mass_alone": 0.36, "by_their_bonds_alone": 2.0, "in_the_pure_crystal": 40}, "2 THz": {"by_the_defects": 9.2, "by_their_mass_alone": 1.2, "by_their_bonds_alone": 10, "in_the_pure_crystal": 61}, "3 THz": {"by_the_defects": 63, "by_their_mass_alone": 7.9, "by_their_bonds_alone": 69, "in_the_pure_crystal": 120}, "4 THz": {"by_the_defects": 74, "by_their_mass_alone": 29, "by_their_bonds_alone": 68, "in_the_pure_crystal": 190}, "6 THz": {"by_the_defects": 87, "by_their_mass_alone": 43, "by_their_bonds_alone": 80, "in_the_pure_crystal": 330}, "8 THz": {"by_the_defects": 150, "by_their_mass_alone": 43, "by_their_bonds_alone": 130, "in_the_pure_crystal": 670}}}, "the_guest's_neighbours": [{"to": "1 O", "distance_Å": 1.81, "stretching_constant_eV_per_Å2": 9.5}, {"to": "1 O", "distance_Å": 1.82, "stretching_constant_eV_per_Å2": 7.9}, {"to": "1 O"}, {"to": "1 O", "stretching_constant_eV_per_Å2": 6.0}, {"to": "1 O", "distance_Å": 1.9, "stretching_constant_eV_per_Å2": 4.1}, {"to": "1 O"}, {"to": "1 O", "distance_Å": 2.91, "stretching_constant_eV_per_Å2": -1.7}], "Hf's_neighbours_in_the_pure_crystal": [{"to": "1 O", "distance_Å": 2.03, "stretching_constant_eV_per_Å2": 7.2}, {"to": "1 O", "stretching_constant_eV_per_Å2": 6.5}, {"to": "2 O", "distance_Å": 2.12, "stretching_constant_eV_per_Å2": 4.0}, {"to": "1 O", "distance_Å": 2.15}, {"to": "1 O", "distance_Å": 2.22, "stretching_constant_eV_per_Å2": -0.2}, {"to": "1 O", "distance_Å": 2.23, "stretching_constant_eV_per_Å2": 1.0}], "principal_stiffnesses_against_moving_that_atom_alone_eV_per_Å2": {"As": [24.7, 31.9, 34.6], "Hf in the pure crystal": [24.0, 25.2, 25.5]}}, "PBEsol": {"mean_conductivity_at_300_K_without_free_carriers_W_per_m_K": {"pure": 13.2, "1e17 per cm³": 13.2, "1e18 per cm³": 13.2, "1e19 per cm³": 13.0, "1e20 per cm³": 11.3, "1e21 per cm³": 6.68}, "defects_per_cm3_that_lower_it_by": {"a tenth": 6.1e+19, "half": "over 1e21"}, "with_1e20_defects_per_cm3": {"fall_at_300_K_percent": 15, "added_thermal_resistivity_at_300_K_m_K_per_kW": 13, "conductivity_at_300_K_with_part_of_the_scattering_W_per_m_K": {"the change of mass alone": 12.6, "the change of the bonds alone": 11.4}, "other_conductivities_W_per_m_K": {"along a, at 300 K": {"pure": 13.0, "with_defects": 11.2}, "along b, at 300 K": {"pure": 15.4, "with_defects": 13.0}, "across a and b, at 300 K": {"pure": 11.3, "with_defects": 9.73}, "at 200 K": {"pure": 22.2, "with_defects": 17.1}, "at 400 K": {"pure": 9.56, "with_defects": 8.55}, "at 600 K": {"pure": 6.33, "with_defects": 5.92}, "with boundaries that limit free paths to 20 nm, at 300 K": {"pure": 5.37, "with_defects": 4.69}, "with boundaries that limit free paths to 100 nm, at 300 K": {"pure": 8.44}, "with boundaries that limit free paths to 1000 nm, at 300 K": {"pure": 11.4, "with_defects": 9.6}}, "below_which_half_of_the_heat_is_carried_by_relaxation_times_at_300_K": {"frequency_THz": {"pure": 2.3}, "free_path_nm": {"pure": 42}}, "mean_scattering_rates_of_phonons_at_300_K_per_ns": {"1.5 THz": {"by_the_defects": 2.3, "by_their_mass_alone": 0.39, "by_their_bonds_alone": 1.9, "in_the_pure_crystal": 40}, "2 THz": {"by_the_defects": 9.2, "by_their_mass_alone": 1.3, "by_their_bonds_alone": 9.1, "in_the_pure_crystal": 60}, "3 THz": {"by_the_defects": 54, "by_their_mass_alone": 7.9, "by_their_bonds_alone": 55, "in_the_pure_crystal": 120}, "4 THz": {"by_the_defects": 69, "by_their_mass_alone": 30, "by_their_bonds_alone": 59, "in_the_pure_crystal": 180}, "6 THz": {"by_the_defects": 85, "by_their_mass_alone": 45, "by_their_bonds_alone": 75, "in_the_pure_crystal": 320}, "8 THz": {"by_the_defects": 150, "by_their_mass_alone": 50, "by_their_bonds_alone": 110, "in_the_pure_crystal": 670}}}, "lowest_resonance": {"frequency_THz": 4.3}, "the_guest's_neighbours": [{"to": "1 O", "distance_Å": 1.82, "stretching_constant_eV_per_Å2": 8.8}, {"to": "1 O", "stretching_constant_eV_per_Å2": 6.1}, {"to": "1 O"}, {"to": "1 O"}, {"to": "1 O", "distance_Å": 1.94, "stretching_constant_eV_per_Å2": 2.6}, {"to": "1 O"}, {"to": "1 O", "distance_Å": 2.87, "stretching_constant_eV_per_Å2": -1.6}], "Hf's_neighbours_in_the_pure_crystal": [{"to": "1 O", "distance_Å": 2.03, "stretching_constant_eV_per_Å2": 7.2}, {"to": "1 O", "stretching_constant_eV_per_Å2": 6.7}, {"to": "2 O", "distance_Å": 2.13, "stretching_constant_eV_per_Å2": 4.1}, {"to": "1 O", "distance_Å": 2.15, "stretching_constant_eV_per_Å2": 3.5}, {"to": "1 O", "distance_Å": 2.22, "stretching_constant_eV_per_Å2": 0.3}, {"to": "1 O", "distance_Å": 2.22, "stretching_constant_eV_per_Å2": 1.7}], "principal_stiffnesses_against_moving_that_atom_alone_eV_per_Å2": {"As": [22.4, 26.7, 30.3], "Hf in the pure crystal": [23.0, 24.4, 24.5]}}}, "structure": {"host": {"cell_in_Å": {"r²SCAN": {"a": 5.09, "b": 5.158, "c": 5.266, "β": 99.473}, "HSE06": {"a": 5.091, "b": 5.147, "c": 5.263, "β": 99.523}, "PBEsol": {"a": 5.075, "b": 5.156, "c": 5.243, "β": 99.625}}, "sites_in_r²SCAN": [["Hf", "4e", 0.2237, 0.0417, 0.2922], ["O", "4e", 0.0523, 0.7422, 0.5209], ["O", "4e", 0.4295, 0.1655, 0.6568]], "starting_structure": "a measured one from the Crystallography Open Database"}, "the_guest's_place_in_r²SCAN_as_fractions_of_the_cell": [0.255, 0.025, 0.333], "nearby_atoms_in_r²SCAN_in_Å_from_the_guest_with_x_along_a_and_y_in_the_plane_of_a_and_b": [["As", 0.0, 0.0, 0.0], ["O", 1.51, -0.98, 0.1], ["O", 0.85, 1.37, -0.87], ["O", 0.61, 0.67, 1.63], ["O", -0.73, -1.01, -1.42], ["O", -1.5, 1.06, 0.56], ["O", -1.07, -1.4, 0.99], ["O", -1.45, 1.36, -2.09], ["Hf", 2.39, -0.36, 2.0], ["Hf", -0.53, 2.25, 2.37], ["Hf", -2.76, -0.36, 1.95], ["Hf", -2.3, -2.44, -0.63], ["O", 1.18, -1.83, 2.69]]}, "notes": {"on all the methods": ["These values are for this defect alone, spread at random, with no clusters or precipitates. The higher concentrations may be far more than the crystal can dissolve.", "A charged defect comes with free carriers or with other defects that balance its charge, and their own scattering is left out, as is any heat that carriers conduct. For a shallow dopant, the free carriers can scatter more than the dopant does.", "The charge's pull on the ions is included only within the supercell. In 16 tests in r²SCAN, carrying it on to 11 Å by Coulomb's law typically raised the added resistivity by about 10% (from −4 to +21%), so it's probably a little low here, unless other charges screen that pull. The rates at the lowest frequencies typically rose by half, and at most nearly threefold, while some others fell. In 56 more tests it moved the lowest resonance by over 10% in about a tenth, and at most by a factor of two.", "Spin–orbit coupling is left out.", "In r²SCAN, the added resistivity at 1e20 per cm³ changes by 0.75% without the finest mesh of wavevectors, by relaxation times, and by 1.8% if the second neighbours' own force constants come from the strain alone.", "One of the pure crystal's shear moduli can be found from its long waves in two ways, which elasticity requires to agree. As speeds of sound, they differ by 9% in r²SCAN, probably from errors in the supercell's most distant force constants. ", "The fit of r²SCAN's third-order constants leaves 9.4% of the cubic forces unexplained, against 3 to 6% in most of our crystals, so the pure crystal's scattering is less sure.", "The pure crystal's own force constants and scattering rates were calculated once beforehand, in 731 core-hours, which the runs below leave out.", "VASP prints its BRMIX warning once in a charged cell's first, rough run, since that starts from neutral atoms' density. That one is harmless."]}, "run_times": ["r²SCAN relaxation in VASP (72 atoms): 823 s on 16 vCPUs (AMD EPYC).", "r²SCAN force constants in VASP, 4 runs (72 atoms): 773 to 2,923 s each on 16 vCPUs (AMD EPYC, Intel Xeon).", "the change in the force constants, and the supercell's stability, 4 runs: 2 s each on 4 vCPUs (AMD EPYC, Intel Xeon).", "r²SCAN relaxation in VASP (144 atoms): 1,522 s on 32 vCPUs (AMD EPYC).", "r²SCAN force constants in VASP, 7 runs (144 atoms): 1,479 to 3,462 s each on 32 vCPUs (AMD EPYC, Intel Xeon).", "the T-matrix, and the Boltzmann equation in phono3py, 3 runs: 169 to 205 s each on 16 vCPUs (AMD EPYC, Intel Xeon).", "the scattering's phase shifts, for any resonances, 3 runs: 68 to 80 s each on 16 vCPUs (Intel Xeon).", "HSE06 relaxation in VASP, 2 runs (72 atoms): 549 to 1,558 s each on 16 vCPUs (AMD EPYC, Intel Xeon).", "HSE06 force constants in VASP, 14 runs (72 atoms): 1,673 to 4,983 s each on 16 vCPUs (AMD EPYC, Intel Xeon).", "PBEsol relaxation in VASP (72 atoms): 215 s on 16 vCPUs (AMD EPYC).", "PBEsol force constants in VASP, 2 runs (72 atoms): 323 to 2,336 s each on 16 vCPUs (AMD EPYC, Intel Xeon)."]}